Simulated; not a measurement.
{"formula": "GaAlO3", "space_group": "R32", "property": "effective masses", "method": {"name": "r²SCAN without spin–orbit coupling or phonons, as the bare bands' conductivity masses, averaged over each edge's carriers at 300 K", "program": "The DFT code and BoltzTraP2 26.3.1", "known_error": "In our tests against HSE06 with spin–orbit coupling, r²SCAN's mean masses were 8% off for the electrons of 12 semiconductors and 13% off for the holes of nine, which were mostly too light."}, "notes": ["A carrier's mass is the harmonic mean over directions.", "The distance to the next band is the least at one k-point, among the states within 0.1 eV of the edge.", "Coordinates of k are in the reciprocal axes of the conventional cell.", "The remaining notes are on the crystal's structure and ground state.", "The gap in r²SCAN is typically 20 to 30% too narrow, by our tests."], "values": {"electron_mass_mₑ": 0.35, "electron_masses_by_direction_mₑ": {"in the ab plane": 0.33, "along c": 0.37}, "electron_density_of_states_mass_mₑ": 0.34, "effective_density_of_conduction_states_at_300_K_per_cm3": 5e+18, "conduction_bottom_at": "Γ", "distance_to_the_next_conduction_band_eV": 3.5, "hole_mass_mₑ": 2.7, "hole_masses_by_direction_mₑ": {"in the ab plane": 2.6, "along c": 2.9}, "hole_density_of_states_mass_mₑ": 8.0, "effective_density_of_valence_states_at_300_K_per_cm3": 5.7e+20, "valence_top_at": "near k = (0.14, 0.14, 0)", "distance_to_the_next_valence_band_eV": 0.04}, "structure": {"cell": {"a": 4.876, "c": 13.212}, "sites": [["Ga", "6c", 0, 0, 0.1043], ["Al", "6c", 0, 0, 0.3971], ["O", "9d", 0.3165, 0, 0], ["O", "9e", 0.7055, 0, 0.5]], "relaxed_in": "r²SCAN", "starting_structure": "an ordered model of a disordered alloy, made by putting other elements into a structure from the Materials Project or the Crystallography Open Database and relaxing it with the learned potential PET-OMat"}, "ground_state": {"method": "r²SCAN", "program": "dft", "energy_above_hull_meV_per_atom": 20, "magnetic_order": "none"}, "run_times": {"this_property": ["r²SCAN single point with band energies, 3 runs (10 atoms, 100 k-points): from 5 s (bands at 1 k-point) to 16 s (bands at 247 k-points) on 4 vCPUs (AMD EPYC), summing to 30 s.", "r²SCAN single point with band energies, 3 runs (10 atoms, 100 k-points): from 6 s (bands at 320 k-points) to 10 s (bands at 289 k-points) on 16 vCPUs (AMD EPYC), summing to 25 s.", "BoltzTraP2, band interpolation and Boltzmann transport (10 atoms, 6 bands, 585 irreducible k-points): 19 s on 4 vCPUs (AMD EPYC).", "Together these used 9.9 vCPU-minutes."]}}